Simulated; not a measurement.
{"formula": "Fe5Co2", "space_group": "I4/mmm", "property": "plasma frequency and Fermi velocity", "method": {"name": "r²SCAN", "program": "The DFT code and BoltzTraP2 26.3.1", "known_error": "In our tests on 28 metals, its plasma frequencies missed the measured ones by 13% in the median and were mostly too high, most of all in the magnets Fe and FeSn, at 1.7 and 2.6 times the measured."}, "notes": ["BoltzTraP2 interpolated the bands from 1596 irreducible k-points. The sums over the Fermi surface are at 300 K, without spin–orbit coupling. The plasma frequency is Drude's, unscreened. All electrons are taken to have one mean free path λ, which isn't calculated. Correlations that make electrons heavier are left out.", "These are the figures of the magnetic order that is given, and can change much with that order.", "The remaining notes are on the crystal's structure and ground state.", "r²SCAN can give a metal moments that are too large, or that the real one lacks, and can choose the wrong order."], "values": {"plasma_frequency_eV": 6.05, "rms_fermi_velocity_1e5_m_per_s": 6.86, "resistivity_times_mean_free_path_1e-16_ohm_m2": 11.5, "lowest_plasma_frequency_eV": 6.0, "highest_plasma_frequency_eV": 6.15, "resistivity_times_mean_free_path_along_best_axis_1e-16_ohm_m2": 10.8, "resistivity_times_mean_free_path_along_worst_axis_1e-16_ohm_m2": 13.4, "spin_polarisation_of_current_percent": 77}, "structure": {"cell": {"a": 2.835, "c": 20.005}, "sites": [["Fe", "2a", 0, 0, 0], ["Fe", "4e", 0, 0, 0.1411], ["Fe", "4e", 0, 0, 0.2855], ["Co", "4e", 0, 0, 0.4296]], "relaxed_in": "r²SCAN", "starting_structure": "a calculated one from the Alexandria database"}, "ground_state": {"method": "r²SCAN", "program": "dft", "energy_above_hull_meV_per_atom": 0, "magnetic_order": "ferromagnetic"}, "notes_on_the_results": {"notes": ["The plasma frequency is 6.00 eV in the ab plane and 6.15 along c, with a root mean square of 6.05.", "The resistivity times λ is 10.8 × 10⁻¹⁶ Ω m² in the ab plane and 13.4 along c, with a harmonic mean of 11.5.", "The mean plasma frequency is 5.69 eV for the majority spin and 2.06 eV for the minority spin, which add in squares. In these sums the two spins have 0.13 and 0.21 states per eV and atom, with root-mean-square velocities of 10.5 and 2.96 × 10⁵ m/s. With one relaxation time, the current's spin polarisation is 77%, in favour of the majority spin."]}, "run_times": {"this_property": ["r²SCAN single point with band energies, 11 runs (7 atoms, 1,152 k-points, spin-polarised): from 10 s (bands at 106 k-points) to 19 s (bands at 399 k-points) on 16 vCPUs (AMD EPYC), summing to 2.8 min.", "BoltzTraP2, band interpolation and Boltzmann transport, 4 runs (7 atoms, 14 bands): from 29 s (106 irreducible k-points) to 41 s (1,596 irreducible k-points) on 4 vCPUs (Intel Xeon), summing to 2.2 min.", "Together these used 53 vCPU-minutes."]}}